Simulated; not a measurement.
{"formula": "YIrB", "space_group": "P-6m2", "property": "relaxed structure and formation energy", "method": {"name": "r²SCAN", "program": "dft", "known_error": "On alloys and other crystals with few anions or none in our tests, it missed measured formation enthalpies by 0.05 eV per atom and volumes by 1.5% on average. Its competing phases and elements may have used any of our builds. Put on one zero, their energies agreed within 0.13 meV per atom in nine of ten, but about one magnetic run in fifty ended in another state."}, "notes": ["A learned potential took the relaxation's first steps, and DFT finished it. No distortion of lower symmetry was looked for, except any that an order of spins or orbitals brings, so the crystal may be unstable against one.", "The values with spin–orbit coupling rest on a further run, with no atom moved. All the others leave it out.", "The hull is built from a list of measured and predicted phases of these elements, in the same method. Most of those were relaxed by a learned potential and then loosely by DFT, which in a few left the potential's cell as it was.", "In our tests the cohesive energies of 22 transition metals missed by 0.4 eV per atom on average, and a compound carries its elements' errors in proportion.", "The states at the Fermi level are averaged over about 0.1 eV.", "The formation energy is relative to hcp Y (ferromagnetic in r²SCAN, unlike the real metal; the moments lower that metal by about 40 meV per Y atom), fcc Ir and α-rhombohedral B.", "Our list of phases has no other structure of this formula, so none was compared."], "values": {"formation_energy_eV_per_atom": -0.754, "energy_above_hull_meV_per_atom": 75, "cohesive_energy_eV_per_atom": 6.57, "band_gap_eV": 0.0, "states_at_fermi_level_per_eV_per_atom": 0.76, "unenhanced_sommerfeld_coefficient_mJ_per_K2_per_mol_of_atoms": 1.79, "density_g_per_cm3": 9.74, "volume_Å3_per_atom": 16.6, "magnetic_order": "none", "formation_energy_with_spin_orbit_eV_per_atom": -0.752, "band_gap_with_spin_orbit_eV": 0.0, "states_at_fermi_level_with_spin_orbit_per_eV_per_atom": 0.74, "dimensions_of_bonding": 3, "is_polar": false, "nearest_neighbours_Å": {"Ir–B": 2.11, "Y–B": 3.02}, "neighbours": {"Y": "6 B at 3.02 Å, 6 Ir at 3.02 Å and 6 Y at 3.65 Å [YB₆ trigonal prism]", "Ir": "3 B at 2.11 Å and 6 Y at 3.02 Å [IrB₃ trigonal plane]", "B": "3 Ir at 2.11 Å and 6 Y at 3.02 Å"}, "shortest_distances_of_other_pairs_Å": {"Ir–Ir": 3.65}, "lowest_mixture_of_other_formulas": [{"formula": "YIrB2", "space_group": "Pnma", "share_of_atoms": 0.5, "formation_energy_eV_per_atom": -0.808, "structure_is_from": "our own calculations"}, {"formula": "Y4Ir3", "space_group": "R-3m", "share_of_atoms": 0.292, "formation_energy_eV_per_atom": -0.859, "structure_is_from": "Alexandria"}, {"formula": "YIr2B2", "space_group": "Fddd", "share_of_atoms": 0.208, "formation_energy_eV_per_atom": -0.841, "structure_is_from": "the Materials Project"}], "energy_above_that_mixture_meV_per_atom": 75}, "structure": {"cell": {"a": 3.652, "c": 4.311}, "sites": [["Y", "1a", 0, 0, 0], ["Ir", "1d", "1/3", "2/3", 0.5], ["B", "1f", "2/3", "1/3", 0.5]], "relaxed_in": "r²SCAN", "before_relaxation": {"source": "a calculated one from the Alexandria database", "space_group": "P-6m2", "cell": {"a": 3.686, "c": 4.282}, "sites": [["Y", "1a", 0, 0, 0], ["Ir", "1d", "1/3", "2/3", 0.5], ["B", "1f", "2/3", "1/3", 0.5]]}}, "notes_on_the_results": {"notes": ["No lower state came from starting with parallel or opposed spins."]}, "run_times": {"relaxation_and_ground_state": ["The learned potential PET-MAD, first guess at the structure, which DFT may not use (3 atoms): 9 s on 4 vCPUs (AMD EPYC).", "r²SCAN single point, 9 runs: from 5 s (3 atoms, 800 k-points, light settings) to 21 s (6 atoms, 400 k-points, spin-polarised, light settings) on 4 vCPUs (AMD EPYC), summing to 92 s.", "r²SCAN relaxation, 2 runs (3 atoms, 6 steps): 14 s (900 k-points) and 23 s (4,860 k-points) on 4 vCPUs (AMD EPYC).", "r²SCAN single point with band energies (3 atoms, 1,089 k-points, bands at 310 k-points): 7 s on 4 vCPUs (AMD EPYC).", "r²SCAN single point with density of states (3 atoms, 3,328 k-points): 14 s on 4 vCPUs (AMD EPYC).", "r²SCAN+SOC single point with density of states (3 atoms, 3,328 k-points): 11 s on 16 vCPUs (AMD EPYC).", "Together these used 14 vCPU-minutes."]}}